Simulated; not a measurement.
{"material": "amorphous Zn₇₉Ga₂₁ oxide", "family": "amorphous oxide semiconductors", "design": {"base": "Zn", "second": "Ga", "second_percent": 21, "third": null, "third_percent": 0, "fourth": null, "fourth_percent": 0}, "nominal_atomic_percent": {"Ga": 9.98, "O": 52.49, "Zn": 37.53}, "method": "One cell of this glass, which learned potentials quenched from the melt and DFT then relaxed. One cell's values scatter about the glass's. Springs kept the hot anions from pairing. So fast a quench leaves more disorder than a real glass has, and the composition may really crystallise or unmix. VASP then calculated the cells in r²SCAN+rVV10 at one k-point, without spin. A cell counts as relaxed if no force is over 0.15 eV/Å. A learned potential proposes how the ions follow a strain or a field, and directions in which it slides are pinned. That can leave one cell's modulus a fifth too high. The moduli are Voigt's averages, an upper bound. Neighbours are counted within 1.32 times the cation's usual distance to its three nearest anions, and their means are over the cations. The mean bond length averages each kind of bond's median. The formation energy is from the elements' crystals and molecules, whose runs had their own cutoff and k-meshes, with no correction. The electrons' responses are plain r²SCAN's. The spectrum is of independent electrons on a finer mesh, with the empty bands raised by HSE06's shift. Tauc's line is fitted where α is 30,000 to 200,000 per cm, and no gap is given where it ends well below the cells' lowest transitions. The index is at 633 nm, from ε∞ in a finite field, with that spectrum's dispersion.", "check_against_measurements": {"summary": "Against measurements on dense films and bulk glasses of oxides and oxynitrides, this method's mean error, and its root-mean-square error in a change, were: density 1% low and 5% (45 cases); Young's modulus 18% low and 21% (29 cases); index 1% high and 3% (34 cases); dielectric constant κ 3% low and 37% (76 cases); Tauc gap 13% low and 23% (31 cases, and 1 with no value). Over amorphous materials of all sorts, they were 1% high and 2% for 50 bond lengths, and 1% high and 13% for 53 coordination numbers. No formation energy or thermal conductivity was compared.", "properties": {"density": {"bar": "met", "least_change_taken_as_resolved": "12%"}, "Young's modulus": {"bar": "missed, with an error in a change of 21% (23% among films), against a bar of 11% and 64% for predicting no change", "least_change_taken_as_resolved": "26%"}, "refractive index": {"bar": "missed, with an error in a change of 4.1% among films, against a bar of 3.5% and 19% for predicting no change", "least_change_taken_as_resolved": "7%"}, "dielectric constant κ": {"bar": "missed, with an error in a change of 37% (45% among films), against a bar of 15% and 90% for predicting no change", "least_change_taken_as_resolved": "57%"}, "mean bond length": {"bar": "missed, with an error in a change of 2.7% among films, against a bar of 2% and 22% for predicting no change", "least_change_taken_as_resolved": "4%"}, "mean coordination number": {"bar": "missed, with an error in a change of 13% (15% among films), against a bar of 10% and 69% for predicting no change", "least_change_taken_as_resolved": "17%"}}}, "atoms_in_the_cell": {"Ga": 10, "O": 52, "Zn": 37}, "density_g_per_cm3": 5.36, "youngs_modulus_gpa": 85.306, "mean_coordination": 4.149, "mean_bond_length_angstrom": 1.953, "formation_energy_ev_per_atom": -1.642, "bulk_modulus_gpa": 98.553, "shear_modulus_gpa": 31.461, "failures": [], "structure_from_the_learned_potential": {"cubic_cell_side_angstrom": 10.797, "positions_angstrom": {"Ga": [[10.151, 10.02, 4.991], [1.629, 3.551, 4.137], [5.175, 10.634, 5.689], [4.168, 8.314, 7.595], [5.253, 5.619, 10.708], [2.007, 1.572, 1.322], [7.992, 6.154, 8.915], [7.212, 3.225, 1.865], [5.923, 8.283, 3.411], [8.613, 7.213, 4.525]], "O": [[9.078, 5.12, 10.112], [0.927, 5.435, 2.083], [7.7, 7.902, 3.035], [0.186, 9.886, 9.262], [3.462, 7.044, 6.453], [2.909, 0.351, 0.06], [4.935, 8.888, 1.995], [7.08, 4.583, 8.338], [10.353, 9.627, 3.235], [10.131, 6.379, 4.123], [6.595, 0.198, 6.964], [4.912, 4.209, 6.084], [5.904, 4.116, 0.652], [2.006, 2.311, 5.403], [0.329, 1.517, 0.552], [8.48, 8.039, 8.752], [4.638, 1.267, 4.732], [0.959, 7.795, 6.975], [8.266, 1.907, 2.765], [8.984, 8.636, 5.762], [5.96, 8.133, 7.805], [1.138, 10.156, 5.605], [1.265, 5.926, 10.008], [2.311, 8.073, 3.672], [2.799, 3.073, 10.775], [8.087, 4.904, 2.285], [2.681, 2.999, 2.61], [4.808, 2.223, 8.881], [4.23, 5.31, 9.18], [5.935, 3.475, 3.301], [9.235, 2.007, 8.539], [7.77, 2.92, 5.799], [3.735, 9.864, 6.576], [1.484, 1.162, 8.243], [9.328, 5.81, 7.496], [10.651, 3.296, 3.785], [5.314, 1.312, 1.375], [7.394, 6.036, 5.198], [5.024, 6.623, 3.604], [3.263, 8.6, 9.169], [1.801, 8.335, 0.932], [8.685, 10.346, 0.669], [2.171, 5.197, 4.836], [7.856, 2.334, 0.287], [6.104, 9.258, 4.93], [3.719, 6.118, 0.897], [2.263, 0.333, 2.73], [9.443, 0.74, 5.598], [9.556, 7.654, 0.769], [6.724, 6.738, 10.424], [1.326, 4.393, 7.798], [5.936, 10.253, 10.128]], "Zn": [[5.904, 2.838, 5.199], [9.907, 7.669, 7.291], [10.629, 5.211, 8.881], [0.475, 6.82, 0.798], [4.491, 10.359, 0.906], [1.152, 10.024, 7.551], [8.946, 9.044, 2.083], [8.305, 6.184, 0.88], [1.179, 6.534, 3.759], [7.042, 0.572, 0.546], [2.487, 4.449, 9.388], [4.512, 2.125, 2.961], [2.342, 0.652, 4.621], [8.239, 3.362, 9.522], [6.511, 5.313, 3.621], [6.571, 8.537, 9.598], [3.571, 7.501, 2.279], [1.335, 2.64, 7.07], [1.761, 5.993, 6.717], [2.518, 4.576, 1.384], [10.642, 1.112, 9.471], [5.2, 4.153, 7.933], [3.016, 1.527, 9.276], [2.82, 7.077, 10.166], [7.975, 4.709, 6.475], [4.847, 2.669, 0.03], [9.468, 1.367, 1.415], [4.196, 5.728, 5.192], [7.197, 8.961, 6.595], [2.322, 8.514, 5.558], [1.361, 9.42, 2.537], [1.859, 9.607, 10.256], [9.13, 2.258, 4.429], [8.295, 1.411, 6.989], [5.768, 0.595, 8.616], [9.467, 9.043, 10.142], [9.935, 4.823, 2.927]]}}, "structure_relaxed_by_dft": {"cubic_cell_side_angstrom": 10.694, "positions_angstrom": {"Ga": [[10.215, 10.055, 5.082], [1.649, 3.467, 4.19], [5.353, 10.602, 5.651], [4.182, 8.315, 7.482], [5.161, 5.543, 10.56], [2.035, 1.602, 1.301], [7.837, 6.117, 8.81], [7.125, 3.15, 1.839], [5.854, 8.208, 3.397], [8.559, 7.22, 4.529]], "O": [[8.967, 5.119, 10.007], [0.873, 5.36, 1.973], [7.643, 7.876, 3.023], [0.15, 9.726, 9.228], [3.464, 7.074, 6.333], [2.903, 0.398, 0.003], [4.914, 8.852, 1.967], [6.94, 4.513, 8.279], [10.265, 9.815, 3.269], [10.06, 6.382, 4.062], [6.79, 0.175, 6.935], [4.869, 4.22, 5.979], [5.861, 4.046, 0.572], [1.947, 2.251, 5.489], [0.329, 1.481, 0.618], [8.362, 8.012, 8.636], [4.626, 1.233, 4.673], [0.945, 7.538, 6.947], [8.143, 1.827, 2.817], [8.981, 8.682, 5.736], [5.912, 7.902, 7.831], [1.339, 9.974, 5.653], [1.197, 5.818, 9.788], [2.275, 8.007, 3.593], [2.763, 3.051, 10.667], [8.003, 4.832, 2.265], [2.669, 3.024, 2.609], [4.739, 2.2, 8.706], [4.069, 5.278, 9.03], [5.859, 3.468, 3.256], [9.424, 2.215, 8.383], [7.692, 2.868, 5.769], [4.126, 10.154, 6.998], [1.423, 1.012, 8.134], [9.15, 5.772, 7.378], [10.558, 3.296, 3.803], [5.309, 1.349, 1.348], [7.293, 6.057, 5.155], [4.951, 6.558, 3.475], [2.965, 8.57, 8.881], [1.77, 8.278, 0.986], [8.579, 10.244, 0.684], [2.178, 5.167, 4.772], [7.87, 2.287, 0.283], [6.001, 9.038, 5.018], [3.633, 6.112, 0.783], [2.391, 0.369, 2.724], [9.785, 0.99, 5.801], [9.479, 7.599, 0.823], [6.638, 6.678, 10.365], [1.156, 4.126, 7.628], [5.797, 10.175, 10.0]], "Zn": [[5.85, 2.841, 5.131], [9.813, 7.61, 7.278], [10.443, 5.022, 8.698], [0.489, 6.756, 0.671], [4.424, 10.317, 0.929], [1.389, 9.713, 7.649], [8.93, 9.004, 2.14], [8.222, 6.147, 0.896], [1.2, 6.429, 3.591], [6.966, 0.564, 0.444], [2.332, 4.241, 9.176], [4.446, 2.129, 2.912], [2.495, 0.655, 4.669], [8.16, 3.353, 9.44], [6.467, 5.303, 3.545], [6.448, 8.463, 9.625], [3.488, 7.513, 2.12], [0.589, 2.25, 6.865], [1.692, 5.737, 6.628], [2.499, 4.558, 1.324], [10.589, 1.058, 9.446], [5.075, 4.078, 7.827], [2.962, 1.509, 9.004], [2.783, 6.894, 9.749], [7.808, 4.682, 6.398], [4.79, 2.608, 10.636], [9.386, 1.297, 1.498], [4.182, 5.739, 5.087], [7.212, 8.825, 6.716], [2.112, 8.187, 5.467], [1.35, 9.424, 2.556], [1.804, 9.552, 10.273], [9.054, 2.265, 4.428], [8.275, 1.441, 7.032], [5.407, 0.395, 8.353], [9.328, 8.944, 10.08], [9.842, 4.789, 2.891]]}}, "run_times": ["melt and quench on the learned potential PET-MAD-S 1.6 (with VASP's single points, to correct its pressure), 6 runs (99 to 101 atoms): 1,704 to 5,502 s each on 16 vCPUs (AMD EPYC, Intel Xeon).", "r²SCAN+rVV10 relaxation in VASP, 6 runs (99 to 101 atoms): 1,482 to 2,496 s each on 16 vCPUs (AMD EPYC).", "r²SCAN response to a field in VASP, 4 runs (99 to 101 atoms): 1,394 to 3,527 s each on 16 vCPUs (AMD EPYC, Intel Xeon).", "r²SCAN+rVV10 force constants in VASP, 4 runs (99 to 101 atoms): 1,138 to 1,816 s each on 16 vCPUs (AMD EPYC, Intel Xeon).", "r²SCAN+rVV10 elastic constants in VASP, 6 runs (99 to 101 atoms): 2,047 to 2,779 s each on 16 vCPUs (AMD EPYC, Intel Xeon).", "HSE06 levels in VASP, 4 runs (99 to 101 atoms): 254 to 354 s each on 16 vCPUs (AMD EPYC, Intel Xeon).", "r²SCAN optical spectrum in VASP, 4 runs (99 to 101 atoms): 1,325 to 2,444 s each on 16 vCPUs (AMD EPYC, Intel Xeon)."]}